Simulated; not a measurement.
{"step": "Ti(C6H6)2* → Ti(cyclo[CCHCHCHCHCH])(C6H6)* + H*", "abbreviations": {"C6H6": "benzene, C6H6"}, "face": "Al₃Ti(110)", "about": "Part of a network of reactions for the thermal atomic layer deposition of Al3Ti on itself. The slab was cut from the crystal at rev-vdW-DF2's lattice (a = 3.833, c = 8.610 Å), and is 8.1 Å thick, with its lowest 57% of atoms held and Al outermost. In rev-vdW-DF2 it had the lowest surface energy of 23 endings of 9 low-index faces that aren't polar, each in its smallest cell, at chemical potentials midway between those of the film's equilibria with its two neighbouring solids. In rev-vdW-DF2's tests of this slab with Cl, CO and an adatom, a finer k-mesh than the energies' moved an energy of adsorption by up to 0.03 eV (1.9%), a wider cell (where the site was the same) by 0.007 eV (0.5%), and more held layers by 0.07 eV (4.5%), where the percentages are of those energies' mean size.", "method": "Plane-wave PAW DFT in our DFT code. rev-vdW-DF2 made the structures and vibrations, from starts that learned potentials proposed, and r²SCAN+rVV10, optB88-vdW and RPBE are single points on those structures. optB88-vdW is close kin to rev-vdW-DF2, so their agreement shows little, and RPBE has no dispersion, so it binds large fragments too weakly. A star marks what is adsorbed. Each fragment is alone in its cell on a clean face, where a film that grows is crowded and rough. Energies are electronic, with no zero-point energy unless they say so. The slab is Al88Ti24, with its lowest 64 atoms held, in a cell of 1.87 nm² by 27.5 Å, with a dipole correction. Its k-mesh is 2×2 shifted for structures and 2×2 shifted for energies, which are extrapolated from a Gaussian smearing of 0.2 eV. Each energy had a search for lower electronic states. rev-vdW-DF2's also tested for a magnet, and the other methods have spin only where it found one. Wavenumbers are with the slab held still, so by the reduced mass the stretch of a bond to one of its atoms is too low, by up to about half where that atom is much the lighter. Reactants and products are each at their lowest found, and apart, from runs that aren't among those timed here. For a metal complex that any cycle doses, a whole silane, H2, O2, O3 and N2O, that is only among the forms in which it lands from the gas. Free molecules and solids were relaxed in rev-vdW-DF2 too, in cells and meshes of their own, and each method has one cutoff for them and the slab. Atoms count as bonded within 1.22 times the sum of their covalent radii plus 0.1 Å, and hollows of different stacking aren't told apart.", "search": "The learned potential PET-MAD began 18 scans and 40 guesses with the bonds half made, and refined the lowest, which it also tried at 24 other places. Another learned potential climbed from 32 copies of the lowest tops. DFT tried 3 of the lowest paths, and a lower one may exist. Moves between sites and conformers are taken to be faster than the step. One calculator jumped between all these structures, which is the likely cause of any warning on its trajectory's energy.", "known_errors": ["Against 15 barriers of small molecules on Ru, Rh, Ir and NiAl, derived from measurements (three are those of functionals that match molecular beams, one of them RPBE), the mean absolute error was 0.41 eV (46% of the mean size) in rev-vdW-DF2, 0.50 (55%) in r²SCAN+rVV10, 0.35 (39%) in optB88-vdW and 0.16 (18%) in RPBE. On average rev-vdW-DF2 put the 7 from the gas 0.56 eV (77%) too low, the 5 splittings on the surface 0.29 eV (31%) too low and the 3 recombinations 0.28 eV (22%) too high. In rev-vdW-DF2, 29 differences between them of over 0.2 eV (0.87 on average) were 58% off, and 86% had the right sign. So rev-vdW-DF2 missed our pass mark (0.2 eV and 25%, with differences under 50% off and 85% right in sign). RPBE met it. Trends between faces are barely tested. No measured case had a halogen, a precursor or a large ligand, or was on Mo or a silicide.", "In all 26 whole reactions that were checked against tabulated enthalpies (of metal halides, carbonyls and RuO₄), all four methods put the way from the gaseous precursor to the film too far uphill, by a mean 1.6 to 1.9 eV a molecule (47% to 57% of the mean size). Their spread doesn't show this error, and how it's shared among the steps is unknown.", "A random 162 steps were searched again on PET-MAD alone, about three times as hard and from another seed. In rev-vdW-DF2 its top was over 0.1 eV lower (about 14% of a typical barrier) in 24, and that much higher in 11. Only 10 of the lower ones were converged saddles that lead to the products, and those were at most 0.5 eV lower.", "As a test of the program alone, VASP made r²SCAN+rVV10 single points on the same structures for 1099 steps of smaller fragments without spin. Its barriers differed from our DFT code's by a mean 0.004 eV (0.6% of their mean size), and by at most 0.03."], "outcome": "The top is a saddle that was converged on DFT's forces, with a negative curvature along its mode. DFT relaxations from its two sides gave the structures before and after it. Those could stop at 0.05 eV/Å, so either may be a shelf and no true minimum.", "top_above_the_reactants_eV": {"rev-vdW-DF2": 0.73, "r²SCAN+rVV10": 0.69, "optB88-vdW": 0.73, "RPBE": 0.81, "range": "0.12 eV, 16% of their mean size (0.04 eV without RPBE)"}, "top_above_the_free_molecule_eV": {"rev-vdW-DF2": -0.06, "r²SCAN+rVV10": -0.1, "optB88-vdW": -0.16, "RPBE": 1.02, "range": "1.18 eV, 352% of their mean size (0.10 eV without RPBE)", "signs": "differ, but only by RPBE's"}, "reaction_energy_eV": {"rev-vdW-DF2": -0.37, "r²SCAN+rVV10": -0.46, "optB88-vdW": -0.37, "RPBE": 0.02, "range": "0.48 eV, 157% of their mean size (0.09 eV without RPBE)", "signs": "too near zero to tell"}, "rates": {"about": "By transition-state theory, at kT/h over the highest in free energy of the top and the two sides, with no tunnelling, diffusion or count of equivalent paths. Where two fragments meet, a constant is per site, and is to be multiplied by both coverages. The adsorbate's atoms vibrate harmonically on a rigid slab, with imaginary modes and those under 50 cm⁻¹ raised to that, which understates the entropy of what is loosely bound.", "°C": [200, 300, 400], "forward": {"rev-vdW-DF2_zero_point_change_to_the_top_eV": -0.16, "rev-vdW-DF2_prefactor_over_the_top_at_300_°C_per_s": "1.5e+12", "log10_rate_constant_per_s": {"rev-vdW-DF2": [6.1, 7.2, 7.9], "r²SCAN+rVV10": [6.5, 7.5, 8.2], "optB88-vdW": [6.1, 7.2, 7.9], "RPBE": [5.2, 6.4, 7.3], "range": [1.3, 1.1, 0.9], "range_without_RPBE": [0.4, 0.3, 0.3]}}, "backward": {"rev-vdW-DF2_zero_point_change_to_the_top_eV": -0.03, "rev-vdW-DF2_prefactor_over_the_top_at_300_°C_per_s": "2.8e+12", "log10_rate_constant_per_s": {"rev-vdW-DF2": [1.0, 3.0, 4.4], "r²SCAN+rVV10": [0.5, 2.6, 4.1], "optB88-vdW": [1.0, 3.0, 4.5], "RPBE": [4.3, 5.8, 6.8], "range": [3.8, 3.2, 2.7], "range_without_RPBE": [0.5, 0.4, 0.4]}}, "from_the_gas": {"about": "Of an ideal gas that is trapped at every collision, and then either leaves or takes this step, on 15 sites a nm².", "collisions_per_site_and_s_at_10_Pa": [5700.0, 5100.0, 4700.0], "log10_chance_per_collision": {"rev-vdW-DF2": [-3.2, -3.4, -3.5], "r²SCAN+rVV10": [-2.8, -3.0, -3.1], "optB88-vdW": [-2.2, -2.6, -2.8], "RPBE": [-14.8, -12.9, -11.6], "range": [12.6, 10.3, 8.8], "range_without_RPBE": [1.0, 0.8, 0.7]}}}, "in_rev-vdW-DF2": {"apart": {"Ti(C6H6)2*": "no bond to the slab", "Ti(cyclo[CCHCHCHCHCH])(C6H6)*": "Ti to 4 Al and 1 Ti; C to 1 Al (×2)", "H*": "H to 2 Al and 1 Ti"}, "along_the_path": {"before": {"eV_against_the_top_on_the_structures_mesh": -0.62, "parting_C12–H13_Å": 1.09, "bonded": "no bond to the slab"}, "top": {"eV_against_the_top_on_the_structures_mesh": 0.0, "parting_C12–H13_Å": 1.49, "bonded": "C to 1 Al"}, "after": {"eV_against_the_top_on_the_structures_mesh": -0.73, "parting_C12–H13_Å": 2.65, "bonded": "C to 1 Al; H to 1 Al"}}, "at_the_top": {"bonds_to_the_slab_Å": {"C12–Al(s)": [2.05]}, "own_bonds_Å": {"Ti1–C2": 2.26, "Ti1–C4": 2.31, "C2–C4": 1.41, "Ti1–C6": 2.29, "C4–C6": 1.42, "Ti1–C8": 2.27, "C6–C8": 1.42, "Ti1–C10": 2.27, "C8–C10": 1.42, "Ti1–C12": 2.26, "C2–C12": 1.46, "C10–C12": 1.45, "Ti1–H13": 1.9, "Ti1–C14": 2.25, "Ti1–C16": 2.32, "C14–C16": 1.43, "Ti1–C18": 2.32, "C16–C18": 1.41, "Ti1–C20": 2.3, "C18–C20": 1.43, "Ti1–C22": 2.35, "C20–C22": 1.43, "Ti1–C24": 2.33, "C14–C24": 1.43, "C22–C24": 1.4}, "bader_charge_e": -0.48, "bader_charges_e": {"Ti1": 1.42, "C2": -0.17, "C4": -0.12, "C6": -0.13, "C8": -0.13, "C10": -0.16, "C12": -0.6, "C14": -0.15, "C16": -0.1, "C18": -0.12, "C20": -0.17, "C22": -0.11, "C24": -0.13}, "work_function_eV": {"clean": 4.31, "with_it": 3.42}, "moment_of_the_cell_μB": 0.47, "largest_move_of_a_slab_atom_Å": 0.15, "wavenumbers_cm-1": "854i 39 44 48 72 78 79 128 154 162 239 276 309 358 376 396 401 423 430 507 588 598 603 605 627 646 717 731 750 776 807 815 821 834 864 902 907 932 946 955 975 985 998 1008 1009 1016 1108 1120 1126 1129 1142 1154 1228 1312 1315 1349 1385 1393 1413 1428 1435 1452 1462 1502 3043 3049 3054 3080 3082 3088 3093 3095 3106 3113 3122", "structure_Å": "Ti1 0.00 0.00 3.74; C2 0.08 2.08 2.86; H3 0.90 2.50 2.26; C4 0.07 2.25 4.26; H5 0.87 2.81 4.74; C6 -0.93 1.63 5.05; H7 -0.92 1.73 6.13; C8 -1.97 0.90 4.41; H9 -2.75 0.44 5.01; C10 -2.00 0.77 3.00; H11 -2.80 0.19 2.52; C12 -0.95 1.31 2.17; H13 -0.10 0.13 1.84; C14 -0.38 -1.67 5.20; H15 -1.26 -1.81 5.83; C16 0.76 -0.99 5.70; H17 0.74 -0.56 6.70; C18 1.88 -0.77 4.87; H19 2.72 -0.18 5.23; C20 1.89 -1.30 3.54; H21 2.75 -1.14 2.89; C22 0.81 -2.12 3.11; H23 0.83 -2.55 2.10; C24 -0.32 -2.30 3.91; H25 -1.16 -2.89 3.54; Al(s) -1.17 1.56 0.15"}}, "notes": ["Ti(C6H6)2* is taken as it lands from the gas, with no full bond from its Ti to the slab. A form with one may be much lower, and may be the one in which it lands on another face.", "Whatever has over nine atoms other than H is in a wider cell than the rest. Each energy is taken against its own cell's clean slab.", "In RPBE the reactant lies above the free molecule at this structure, so that method's rates here mean little."], "doubts": ["Some of these results are doubtful; see the notes after them."], "notes_on_the_results": {"doubts": ["The top has a moment in r²SCAN+rVV10 that differs from rev-vdW-DF2's by over 2 μB, so that energy may include the slab's own magnetism."]}, "run_times": ["a search for a fragment's poses with the learned potential PET-MAD (137 atoms): 1,326 s on 16 vCPUs (AMD EPYC).", "a search for a step's saddles with the learned potential PET-MAD (137 atoms): 971 s on 16 vCPUs (AMD EPYC).", "rev-vdW-DF2 search for a saddle and its ends in our DFT code, with the learned potential PET-MAD choosing the steps (137 atoms): 17,880 s on 16 vCPUs (Intel Xeon).", "rev-vdW-DF2 relaxation of a slab in our DFT code (112 atoms): 39 s on 16 vCPUs (AMD EPYC).", "rev-vdW-DF2 single point on a slab in our DFT code, with a search for lower electronic states, 3 runs (112 to 137 atoms): 21 to 200 s each on 16 vCPUs (AMD EPYC).", "r²SCAN+rVV10 single point on a slab in our DFT code, with a search for lower electronic states, 2 runs (112 to 137 atoms): 121 to 1,327 s each on 16 vCPUs (AMD EPYC).", "optB88-vdW single point on a slab in our DFT code, with a search for lower electronic states, 2 runs (112 to 137 atoms): 41 to 264 s each on 16 vCPUs (AMD EPYC, Intel Xeon).", "RPBE single point on a slab in our DFT code, with a search for lower electronic states, 2 runs (112 to 137 atoms): 27 to 147 s each on 16 vCPUs (AMD EPYC).", "searches for saddles and their ends with a learned potential, and not DFT (137 atoms): 9 s on one shared H100.", "rev-vdW-DF2 force constants of an adsorbate by finite differences in our DFT code, 5 runs (137 atoms): 1,014 to 3,191 s each on 16 vCPUs (AMD EPYC, Intel Xeon)."]}